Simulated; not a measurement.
{"formula": "C2H5LiO2", "space_group": "Pbca", "property": "one free layer's structure and bands, and the energy to peel it off the crystal", "method": {"name": "r²SCAN+rVV10, with HSE06 for the gap that is marked so", "program": "dft", "known_error": "In our tests its exfoliation energies lay within the wide scatter of measurements for three crystals and 35% under the one measurement for a fourth, the gaps of 11 monolayers were on average a fifth narrower than tunnelling spectra give on a substrate (which itself narrows them), and the ionisation energies of three dichalcogenides were within 0.15 eV of the usual values on a substrate, so that with the narrow gaps their affinities came out 0.4 to 0.6 eV too large, while wide-gap BN's ionisation energy was 1.5 eV too small. Those tests were all without HSE06."}, "notes": ["X lies along the layer's a, and Y along its b.", "The layer's values leave out spin–orbit coupling.", "The shortest contact between the crystal's layers is H–H.", "The layer was relaxed with about 14 Å of vacuum between its images, keeping its symmetry, and wasn't tested for distortions or unstable vibrations. Its cell is converged to about 0.3% by its stress, with any steps made between relaxations in fixed cells.", "The space group and the ground state are the bulk crystal's, as are the sizes of the errors in the later notes, though their warnings about the method hold for the layer too.", "The remaining notes are on the crystal's structure and ground state.", "The gap in r²SCAN+rVV10 is typically 20 to 30% too narrow, by our tests."], "caution": "Some of these results are doubtful; see the notes after them.", "values": {"exfoliation_energy_meV_per_Å2": 11.3, "exfoliation_energy_meV_per_atom": 11, "layer_band_gap_eV": 5.02, "layer_gap_is_direct": false, "layer_least_direct_gap_eV": 5.15, "layer_valence_top_at": "a point 0.9 of the way from Γ to X", "layer_conduction_bottom_at": "Γ", "layer_band_gap_hse06_eV": 5.53, "layer_ionisation_energy_eV": 5.39, "layer_electron_affinity_eV": 0.36, "layer_magnetic_order": "none", "layer_thickness_between_outermost_nuclei_Å": 6.53, "layer_strain_when_freed_percent": {"least": -0.4, "greatest": 0.2}, "layer_spacing_in_the_crystal_Å": 7.88, "shortest_contact_between_layers_Å": 2.28}, "structure": {"free_layer": {"layer_group_in_its_standard_setting": "p2_1/b11", "cell": {"a": 5.021, "b": 7.866, "gamma": 90.0}, "columns": ["element", "x", "y", "height_Å"], "atoms": [["Li", 0.1274, 0.8584, -0.21], ["Li", 0.3726, 0.3584, -0.21], ["Li", 0.6274, 0.6416, 0.21], ["Li", 0.8726, 0.1416, 0.21], ["H", 0.5725, 0.4758, -3.263], ["H", 0.9275, 0.9758, -3.263], ["H", 0.131, 0.263, -3.112], ["H", 0.369, 0.763, -3.112], ["H", 0.6961, 0.1305, -2.68], ["H", 0.8039, 0.6305, -2.68], ["H", 0.211, 0.6118, -2.062], ["H", 0.289, 0.1118, -2.062], ["H", 0.6626, 0.8933, -1.232], ["H", 0.8374, 0.3933, -1.232], ["H", 0.1626, 0.6067, 1.232], ["H", 0.3374, 0.1067, 1.232], ["H", 0.711, 0.8882, 2.062], ["H", 0.789, 0.3882, 2.062], ["H", 0.1961, 0.3695, 2.68], ["H", 0.3039, 0.8695, 2.68], ["H", 0.631, 0.237, 3.112], ["H", 0.869, 0.737, 3.112], ["H", 0.0725, 0.0242, 3.263], ["H", 0.4275, 0.5242, 3.263], ["C", 0.621, 0.5611, -2.426], ["C", 0.879, 0.0611, -2.426], ["C", 0.1048, 0.1862, -2.197], ["C", 0.3952, 0.6862, -2.197], ["C", 0.6048, 0.3138, 2.197], ["C", 0.8952, 0.8138, 2.197], ["C", 0.121, 0.9389, 2.426], ["C", 0.379, 0.4389, 2.426], ["O", 0.6587, 0.4679, -1.222], ["O", 0.8413, 0.9679, -1.222], ["O", 0.0579, 0.2877, -1.066], ["O", 0.4421, 0.7877, -1.066], ["O", 0.5579, 0.2123, 1.066], ["O", 0.9421, 0.7123, 1.066], ["O", 0.1587, 0.0321, 1.222], ["O", 0.3413, 0.5321, 1.222]], "relaxed_in": "r²SCAN+rVV10"}, "bulk_crystal": {"cell": {"a": 5.013, "b": 7.895, "c": 15.76}, "sites": [["Li", "8c", 0.1274, 0.1411, 0.0136], ["H", "8c", 0.0788, 0.5204, 0.2925], ["H", "8c", 0.1268, 0.7353, 0.1972], ["H", "8c", 0.1628, 0.1065, 0.4222], ["H", "8c", 0.1917, 0.6327, 0.8319], ["H", "8c", 0.2127, 0.1132, 0.6316], ["C", "8c", 0.1023, 0.6874, 0.6393], ["C", "8c", 0.1244, 0.063, 0.8466], ["O", "8c", 0.0571, 0.7123, 0.0671], ["O", "8c", 0.1584, 0.5319, 0.4225]], "relaxed_in": "r²SCAN+rVV10", "starting_structure": "a measured one from the Crystallography Open Database"}}, "ground_state": {"method": "r²SCAN+rVV10", "program": "dft", "energy_above_hull_meV_per_atom": 166, "magnetic_order": "none"}, "notes_on_the_results": {"notes": ["Where the edges lie is less sure than the gap, since other valleys may come close.", "In HSE06, by the DFT code, at the same positions and without spin–orbit coupling, the layer's gap is 5.53 eV, indirect by 0.15 eV. The crystal's gap in HSE06 is 6.69 eV.", "The lowest empty level lies so near the vacuum's that it may be a diffuse state, which spreads out from the layer's faces. Its depth, and so the gap and the affinity, can depend much on the functional."]}, "run_times": {"this_property": ["r²SCAN+rVV10 single point, 12 runs: from 6 s (40 atoms, 15 k-points, cell with vacuum) to 23 s (80 atoms, 30 k-points) on 16 vCPUs (AMD EPYC), summing to 3.3 min.", "r²SCAN+rVV10 relaxation in a fixed cell, 7 runs: from 9 s (40 atoms, 15 k-points, cell with vacuum, 6 steps) to 43 s (80 atoms, 30 k-points, 6 steps) on 16 vCPUs (AMD EPYC), summing to 2.6 min.", "r²SCAN+rVV10 single point with band energies, 2 runs (40 atoms, 15 k-points, cell with vacuum): 11 s (bands at 21 k-points) and 15 s (bands at 44 k-points) on 16 vCPUs (AMD EPYC).", "HSE06 single point with band energies (40 atoms, 8 k-points, bands at 2 k-points, cell with vacuum): 20 s on 32 vCPUs (AMD EPYC).", "HSE06 single point with band energies (80 atoms, 8 k-points, bands at 2 k-points): 24 s on 16 vCPUs (AMD EPYC).", "Together these used 2.0 vCPU-hours."]}}